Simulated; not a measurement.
{"material": "amorphous Ga₀.₆Si₀.₄O₁.₀₃N₀.₄₄ on GaN", "family": "amorphous insulators on GaN and silicon carbide", "design": {"channel": "GaN", "host": "Ga", "guest": "Si", "share": 0.4, "nitrogen": 0.3}, "what": "one periodic stack of amorphous Ga₀.₆Si₀.₄O₁.₀₃N₀.₄₄ and GaN(0001), with two interfaces", "formula": "Ga153H18N147O62Si22", "method": "Quenched from the melt with the learned potential PET-MAD, and partly relaxed in r²SCAN with the channel's inner planes held. The barriers use this stack's line-up, HSE06 edges for the channel, and dielectric-dependent PBE0 edges for the vibrating glass. The channel is two mirrored halves, whose backs are capped with hydrogen and face each other across a gap.", "check_against_measurements": {"summary": "Barriers for holes were compared with 18 photoemission values from three groups, mostly of simple oxides on GaN. A change of insulator within one group's values was 0.63 eV off, against 1.03 eV for predicting no change, but among the metal oxides alone it was hardly better than predicting no change. Barriers for electrons failed the same check (1.6 eV off, no better than no change), and oxynitrides, the interface's own dipole and the other properties are unchecked.", "properties": {"barrier for holes": {"bar": "missed, with an error in a change of 0.63 eV, where 0.5 was allowed and predicting no change gives 1.03", "least_change_taken_as_resolved": "0.65 eV"}}, "failed": {"barrier for electrons": "an error in a change of 1.63 eV, against a bar of 0.50 and 1.60 for predicting no change"}}, "known_limit": "Against 12 measured cases on GaN and SiC, ten of this method's conduction edges were within about 0.8 eV, as often high as low. MgO's was about 3 eV too low, and that of an oxide of Al and Ti 1.5 eV too high. So a change in the barrier for electrons between insulators was no better than predicting none.", "caveats": ["By our own rule, a cell is partly crystallised if its cations' strongest Bragg peak is over half a perfect crystal's. Glassy ones have 0.15 to 0.4 of it, and some lie between.", "The hybrid's gaps of these glasses can miss those of real films by about 2 eV either way. Silica's is 9.9 eV against a measured 8.9 (Afanas'ev and Stesmans, 2000), and MgO's barriers on GaN are 2.3 eV for holes and 0.1 for electrons, against a measured 1.2 and 2.8 (Supardan and colleagues, 2019)."], "against_photoemission": "This very pair wasn't compared. In the check's Ga₂O₃ on GaN, the insulator's conduction edge over the channel's valence edge is 0.38 eV below one group's measured value, and the barrier for holes is within 0.1 eV of one group's measured value. Nitrogen moves the valence edge, and this design may miss by another amount.", "quench_ps": 13.8, "partly_crystallised": false, "strongest_bragg_peak_of_the_cations": 0.155, "barriers_ev": {"electrons": 1.345, "holes": 0.329}, "r2scan_gap_at_one_k_point_ev": 0.831, "largest_force_left_ev_angstrom": 0.056, "structure_from_learned_potential": {"lattice_angstrom": [[9.567, 5.524, 0.0], [-9.567, 5.524, 0.0], [0.0, 0.0, 48.284]], "sites_fractional": [["Ga", 0.0011, 0.5046, 0.5811], ["Ga", 0.172, 0.834, 0.5788], ["Ga", 0.0067, 0.0019, 0.5848], ["Ga", 0.17, 0.3347, 0.5768], ["Ga", 0.3366, 0.6682, 0.5805], ["Ga", 0.3385, 0.1677, 0.5781], ["Ga", 0.5015, 0.5003, 0.5831], ["Ga", 0.6669, 0.8349, 0.5786], ["Ga", 0.4988, 0.0003, 0.5809], ["Ga", 0.666, 0.3332, 0.5799], ["Ga", 0.8365, 0.6741, 0.5818], ["Ga", 0.8285, 0.1626, 0.5831], ["N", 0.1669, 0.6639, 0.5666], ["N", 0.3363, 0.9993, 0.5655], ["N", 0.1676, 0.1671, 0.5683], ["N", 0.3358, 0.4994, 0.5676], ["N", 0.5016, 0.8368, 0.5668], ["N", 0.5037, 0.3375, 0.5672], ["N", 0.6664, 0.666, 0.5679], ["N", 0.8402, 0.0036, 0.5689], ["N", 0.6667, 0.1667, 0.5676], ["N", 0.8334, 0.5026, 0.5685], ["N", 0.0042, 0.8375, 0.5676], ["N", 0.9991, 0.3327, 0.5703], ["Ga", 0.1668, 0.6664, 0.5268], ["Ga", 0.334, 0.9992, 0.5261], ["Ga", 0.1656, 0.1647, 0.5271], ["Ga", 0.3352, 0.501, 0.5269], ["Ga", 0.5001, 0.8343, 0.5268], ["Ga", 0.5011, 0.3348, 0.527], ["Ga", 0.6667, 0.6659, 0.5275], ["Ga", 0.8353, 0.001, 0.528], ["Ga", 0.6662, 0.1661, 0.5273], ["Ga", 0.8333, 0.501, 0.5276], ["Ga", 0.0002, 0.8341, 0.5275], ["Ga", 0.9985, 0.3331, 0.5275], ["N", 0.0, 0.5, 0.514], ["N", 0.1667, 0.8333, 0.514], ["N", 0.0, 0.0, 0.514], ["N", 0.1667, 0.3333, 0.514], ["N", 0.3333, 0.6667, 0.514], ["N", 0.3333, 0.1667, 0.514], ["N", 0.5, 0.5, 0.514], ["N", 0.6667, 0.8333, 0.514], ["N", 0.5, 0.0, 0.514], ["N", 0.6667, 0.3333, 0.514], ["N", 0.8333, 0.6667, 0.514], ["N", 0.8333, 0.1667, 0.514], ["Ga", 0.0, 0.5, 0.4735], ["Ga", 0.1667, 0.8333, 0.4735], ["Ga", 0.0, 0.0, 0.4735], ["Ga", 0.1667, 0.3333, 0.4735], ["Ga", 0.3333, 0.6667, 0.4735], ["Ga", 0.3333, 0.1667, 0.4735], ["Ga", 0.5, 0.5, 0.4735], ["Ga", 0.6667, 0.8333, 0.4735], ["Ga", 0.5, 0.0, 0.4735], ["Ga", 0.6667, 0.3333, 0.4735], ["Ga", 0.8333, 0.6667, 0.4735], ["Ga", 0.8333, 0.1667, 0.4735], ["N", 0.1667, 0.6667, 0.4603], ["N", 0.3333, 1.0, 0.4603], ["N", 0.1667, 0.1667, 0.4603], ["N", 0.3333, 0.5, 0.4603], ["N", 0.5, 0.8333, 0.4603], ["N", 0.5, 0.3333, 0.4603], ["N", 0.6667, 0.6667, 0.4603], ["N", 0.8333, 1.0, 0.4603], ["N", 0.6667, 0.1667, 0.4603], ["N", 0.8333, 0.5, 0.4603], ["N", 0.0, 0.8333, 0.4603], ["N", 1.0, 0.3333, 0.4603], ["Ga", 0.1667, 0.6667, 0.4197], ["Ga", 0.3333, 1.0, 0.4197], ["Ga", 0.1667, 0.1667, 0.4197], ["Ga", 0.3333, 0.5, 0.4197], ["Ga", 0.5, 0.8333, 0.4197], ["Ga", 0.5, 0.3333, 0.4197], ["Ga", 0.6667, 0.6667, 0.4197], ["Ga", 0.8333, 1.0, 0.4197], ["Ga", 0.6667, 0.1667, 0.4197], ["Ga", 0.8333, 0.5, 0.4197], ["Ga", 0.0, 0.8333, 0.4197], ["Ga", 1.0, 0.3333, 0.4197], ["N", 0.0, 0.5, 0.4065], ["N", 0.1667, 0.8333, 0.4065], ["N", 0.0, 0.0, 0.4065], ["N", 0.1667, 0.3333, 0.4065], ["N", 0.3333, 0.6667, 0.4065], ["N", 0.3333, 0.1667, 0.4065], ["N", 0.5, 0.5, 0.4065], ["N", 0.6667, 0.8333, 0.4065], ["N", 0.5, 0.0, 0.4065], ["N", 0.6667, 0.3333, 0.4065], ["N", 0.8333, 0.6667, 0.4065], ["N", 0.8333, 0.1667, 0.4065], ["Ga", 0.0, 0.5, 0.3659], ["Ga", 0.1667, 0.8333, 0.3659], ["Ga", 0.0, 0.0, 0.3659], ["Ga", 0.1667, 0.3333, 0.3659], ["Ga", 0.3333, 0.6667, 0.3659], ["Ga", 0.3333, 0.1667, 0.3659], ["Ga", 0.5, 0.5, 0.3659], ["Ga", 0.6667, 0.8333, 0.3659], ["Ga", 0.5, 0.0, 0.3659], ["Ga", 0.6667, 0.3333, 0.3659], ["Ga", 0.8333, 0.6667, 0.3659], ["Ga", 0.8333, 0.1667, 0.3659], ["N", 0.1667, 0.6667, 0.3527], ["N", 0.3333, 1.0, 0.3527], ["N", 0.1667, 0.1667, 0.3527], ["N", 0.3333, 0.5, 0.3527], ["N", 0.5, 0.8333, 0.3527], ["N", 0.5, 0.3333, 0.3527], ["N", 0.6667, 0.6667, 0.3527], ["N", 0.8333, 1.0, 0.3527], ["N", 0.6667, 0.1667, 0.3527], ["N", 0.8333, 0.5, 0.3527], ["N", 0.0, 0.8333, 0.3527], ["N", 1.0, 0.3333, 0.3527], ["H", 0.3333, 1.0, 0.3316], ["H", 0.1667, 0.1667, 0.3316], ["H", 0.3333, 0.5, 0.3316], ["H", 0.5, 0.8333, 0.3316], ["H", 0.6667, 0.6667, 0.3316], ["H", 0.6667, 0.1667, 0.3316], ["H", 0.8333, 0.5, 0.3316], ["H", 0.0, 0.8333, 0.3316], ["H", 1.0, 0.3333, 0.3316], ["Ga", 0.0018, 0.5043, 0.9996], ["Ga", 0.1724, 0.8326, 0.0014], ["Ga", 0.0047, 0.0026, 0.0007], ["Ga", 0.1692, 0.3367, 0.0076], ["Ga", 0.3363, 0.6694, 0.002], ["Ga", 0.3388, 0.1722, 0.0004], ["Ga", 0.5046, 0.5017, 0.9996], ["Ga", 0.6654, 0.8335, 0.9986], ["Ga", 0.5037, 0.0062, 0.9995], ["Ga", 0.6714, 0.3394, 0.9985], ["Ga", 0.8374, 0.6697, 0.0006], ["Ga", 0.8331, 0.1673, 0.9974], ["N", 0.1688, 0.6626, 0.0146], ["N", 0.3368, 0.0055, 0.0135], ["N", 0.1698, 0.1696, 0.0139], ["N", 0.3375, 0.5021, 0.0142], ["N", 0.5022, 0.8381, 0.0135], ["N", 0.5041, 0.3371, 0.0134], ["N", 0.6706, 0.6694, 0.0128], ["N", 0.8345, 0.0009, 0.0115], ["N", 0.6728, 0.1735, 0.0126], ["N", 0.837, 0.5042, 0.0138], ["N", 0.0026, 0.8354, 0.0137], ["N", 0.9999, 0.3343, 0.0123], ["Ga", 0.1664, 0.6657, 0.0544], ["Ga", 0.3345, 0.0008, 0.0538], ["Ga", 0.1672, 0.1651, 0.0548], ["Ga", 0.3359, 0.5019, 0.0549], ["Ga", 0.5011, 0.835, 0.0537], ["Ga", 0.5013, 0.3341, 0.0536], ["Ga", 0.6677, 0.6674, 0.0534], ["Ga", 0.8329, 0.0, 0.0528], ["Ga", 0.6676, 0.1681, 0.053], ["Ga", 0.8332, 0.5004, 0.0538], ["Ga", 1.0, 0.8328, 0.0539], ["Ga", 0.9975, 0.3333, 0.054], ["N", 0.0, 0.5, 0.067], ["N", 0.1667, 0.8333, 0.067], ["N", 0.0, 0.0, 0.067], ["N", 0.1667, 0.3333, 0.067], ["N", 0.3333, 0.6667, 0.067], ["N", 0.3333, 0.1667, 0.067], ["N", 0.5, 0.5, 0.067], ["N", 0.6667, 0.8333, 0.067], ["N", 0.5, 0.0, 0.067], ["N", 0.6667, 0.3333, 0.067], ["N", 0.8333, 0.6667, 0.067], ["N", 0.8333, 0.1667, 0.067], ["Ga", 0.0, 0.5, 0.1076], ["Ga", 0.1667, 0.8333, 0.1076], ["Ga", 0.0, 0.0, 0.1076], ["Ga", 0.1667, 0.3333, 0.1076], ["Ga", 0.3333, 0.6667, 0.1076], ["Ga", 0.3333, 0.1667, 0.1076], ["Ga", 0.5, 0.5, 0.1076], ["Ga", 0.6667, 0.8333, 0.1076], ["Ga", 0.5, 0.0, 0.1076], ["Ga", 0.6667, 0.3333, 0.1076], ["Ga", 0.8333, 0.6667, 0.1076], ["Ga", 0.8333, 0.1667, 0.1076], ["N", 0.1667, 0.6667, 0.1208], ["N", 0.3333, 1.0, 0.1208], ["N", 0.1667, 0.1667, 0.1208], ["N", 0.3333, 0.5, 0.1208], ["N", 0.5, 0.8333, 0.1208], ["N", 0.5, 0.3333, 0.1208], ["N", 0.6667, 0.6667, 0.1208], ["N", 0.8333, 1.0, 0.1208], ["N", 0.6667, 0.1667, 0.1208], ["N", 0.8333, 0.5, 0.1208], ["N", 0.0, 0.8333, 0.1208], ["N", 1.0, 0.3333, 0.1208], ["Ga", 0.1667, 0.6667, 0.1614], ["Ga", 0.3333, 1.0, 0.1614], ["Ga", 0.1667, 0.1667, 0.1614], ["Ga", 0.3333, 0.5, 0.1614], ["Ga", 0.5, 0.8333, 0.1614], ["Ga", 0.5, 0.3333, 0.1614], ["Ga", 0.6667, 0.6667, 0.1614], ["Ga", 0.8333, 1.0, 0.1614], ["Ga", 0.6667, 0.1667, 0.1614], ["Ga", 0.8333, 0.5, 0.1614], ["Ga", 0.0, 0.8333, 0.1614], ["Ga", 1.0, 0.3333, 0.1614], ["N", 0.0, 0.5, 0.1746], ["N", 0.1667, 0.8333, 0.1746], ["N", 0.0, 0.0, 0.1746], ["N", 0.1667, 0.3333, 0.1746], ["N", 0.3333, 0.6667, 0.1746], ["N", 0.3333, 0.1667, 0.1746], ["N", 0.5, 0.5, 0.1746], ["N", 0.6667, 0.8333, 0.1746], ["N", 0.5, 0.0, 0.1746], ["N", 0.6667, 0.3333, 0.1746], ["N", 0.8333, 0.6667, 0.1746], ["N", 0.8333, 0.1667, 0.1746], ["Ga", 0.0, 0.5, 0.2152], ["Ga", 0.1667, 0.8333, 0.2152], ["Ga", 0.0, 0.0, 0.2152], ["Ga", 0.1667, 0.3333, 0.2152], ["Ga", 0.3333, 0.6667, 0.2152], ["Ga", 0.3333, 0.1667, 0.2152], ["Ga", 0.5, 0.5, 0.2152], ["Ga", 0.6667, 0.8333, 0.2152], ["Ga", 0.5, 0.0, 0.2152], ["Ga", 0.6667, 0.3333, 0.2152], ["Ga", 0.8333, 0.6667, 0.2152], ["Ga", 0.8333, 0.1667, 0.2152], ["N", 0.1667, 0.6667, 0.2284], ["N", 0.3333, 1.0, 0.2284], ["N", 0.1667, 0.1667, 0.2284], ["N", 0.3333, 0.5, 0.2284], ["N", 0.5, 0.8333, 0.2284], ["N", 0.5, 0.3333, 0.2284], ["N", 0.6667, 0.6667, 0.2284], ["N", 0.8333, 1.0, 0.2284], ["N", 0.6667, 0.1667, 0.2284], ["N", 0.8333, 0.5, 0.2284], ["N", 0.0, 0.8333, 0.2284], ["N", 1.0, 0.3333, 0.2284], ["H", 0.3333, 1.0, 0.2495], ["H", 0.1667, 0.1667, 0.2495], ["H", 0.3333, 0.5, 0.2495], ["H", 0.5, 0.8333, 0.2495], ["H", 0.6667, 0.6667, 0.2495], ["H", 0.6667, 0.1667, 0.2495], ["H", 0.8333, 0.5, 0.2495], ["H", 0.0, 0.8333, 0.2495], ["H", 1.0, 0.3333, 0.2495], ["O", 0.127, 0.9575, 0.9184], ["O", 0.3284, 0.1481, 0.8657], ["Ga", 0.3772, 0.5999, 0.8445], ["O", 0.2507, 0.2956, 0.6395], ["N", 0.0468, 0.3254, 0.7345], ["O", 0.4478, 0.8212, 0.756], ["Ga", 0.2109, 0.8847, 0.6861], ["O", 0.1287, 0.8746, 0.7754], ["N", 0.4583, 0.4956, 0.8598], ["Ga", 0.5207, 0.3172, 0.9402], ["O", 0.8762, 0.1213, 0.7692], ["O", 0.018, 0.77, 0.6743], ["Ga", 0.6339, 0.3572, 0.6825], ["O", 0.216, 0.7135, 0.6705], ["O", 0.346, 0.659, 0.963], ["O", 0.6726, 0.3102, 0.7703], ["O", 0.236, 0.8905, 0.7229], ["Si", 0.8061, 0.3752, 0.8508], ["O", 0.4601, 0.7573, 0.8204], ["O", 0.5039, 0.4872, 0.6202], ["O", 0.0036, 0.5367, 0.6198], ["Ga", 0.6228, 0.2048, 0.8022], ["N", 0.1686, 0.8067, 0.9642], ["N", 0.3253, 0.6313, 0.7114], ["Si", 0.5558, 0.2708, 0.7449], ["Ga", 0.2122, 0.0272, 0.7539], ["O", 0.8349, 0.6651, 0.7145], ["Ga", 0.1188, 0.5923, 0.8394], ["O", 0.644, 0.1858, 0.6658], ["Si", 0.172, 0.5845, 0.6925], ["O", 0.9001, 0.0956, 0.8219], ["O", 0.4722, 0.6531, 0.9169], ["N", 0.8126, 0.1275, 0.6965], ["Si", 0.8421, 0.5126, 0.9496], ["O", 0.2784, 0.6761, 0.8614], ["Ga", 0.8097, 0.8484, 0.6347], ["Ga", 0.2888, 0.8065, 0.8869], ["N", 0.6414, 0.2685, 0.7151], ["Ga", 0.5427, 0.7765, 0.7857], ["Si", 0.4911, 0.6621, 0.9501], ["O", 0.4857, 0.3474, 0.6664], ["O", 0.1344, 0.2928, 0.7854], ["Ga", 0.1573, 0.9896, 0.8809], ["N", 0.0047, 0.9849, 0.6247], ["O", 0.5007, 0.2538, 0.8231], ["O", 0.7246, 0.8724, 0.7921], ["O", 0.5003, 0.9802, 0.8663], ["N", 0.6831, 0.3905, 0.9607], ["Ga", 0.2596, 0.7439, 0.942], ["Ga", 0.4194, 0.9647, 0.7369], ["Si", 0.8625, 0.0017, 0.6921], ["Si", 0.4103, 0.4123, 0.6476], ["N", 0.1905, 0.5984, 0.7642], ["O", 0.6909, 0.6794, 0.7535], ["N", 0.4982, 0.0134, 0.6235], ["O", 0.0322, 0.6355, 0.8139], ["O", 0.7882, 0.8737, 0.6701], ["Ga", 0.8294, 0.5157, 0.6343], ["Ga", 0.0141, 0.2673, 0.6966], ["O", 0.1588, 0.6301, 0.9116], ["O", 0.5347, 0.9908, 0.7086], ["N", 0.8484, 0.6897, 0.6216], ["Si", 0.8339, 0.147, 0.9274], ["N", 0.0358, 0.115, 0.6849], ["O", 0.8664, 0.5151, 0.9149], ["Si", 0.3463, 0.6549, 0.7463], ["Ga", 0.2022, 0.1248, 0.9392], ["O", 0.9282, 0.5519, 0.7634], ["N", 0.0255, 0.0558, 0.8709], ["O", 0.8655, 0.672, 0.959], ["N", 0.1988, 0.8456, 0.6184], ["Si", 0.7875, 0.0386, 0.7966], ["O", 0.9673, 0.4917, 0.9618], ["O", 0.3565, 0.1464, 0.6142], ["O", 0.1562, 0.8351, 0.8696], ["N", 0.2618, 0.0252, 0.6611], ["O", 0.3537, 0.9841, 0.8225], ["O", 0.0374, 0.5892, 0.7099], ["Si", 0.6593, 0.1684, 0.6325], ["Si", 0.5666, 0.5375, 0.7673], ["Ga", 0.1437, 0.1201, 0.6548], ["Si", 0.9186, 0.626, 0.6924], ["N", 0.9666, 0.2775, 0.9063], ["O", 0.4047, 0.5305, 0.6674], ["Ga", 0.2331, 0.4776, 0.7875], ["O", 0.9705, 0.4666, 0.8632], ["Si", 0.7399, 0.7361, 0.7222], ["O", 0.4881, 0.5228, 0.9623], ["Si", 0.334, 0.0117, 0.631], ["N", 0.7612, 0.7251, 0.8924], ["O", 0.7232, 0.968, 0.8692], ["O", 0.8266, 0.9036, 0.7207], ["N", 0.341, 0.6714, 0.6185], ["N", 0.4284, 0.5819, 0.7698], ["Ga", 0.0386, 0.8395, 0.9489], ["O", 0.7369, 0.2188, 0.8629], ["O", 0.9046, 0.0432, 0.917], ["O", 0.5231, 0.4024, 0.7468], ["N", 0.6719, 0.0903, 0.9139], ["O", 0.0489, 0.0054, 0.9635], ["Ga", 0.0356, 0.8324, 0.6345], ["O", 0.2123, 0.1214, 0.818], ["Ga", 0.103, 0.7056, 0.7793], ["O", 0.786, 0.1511, 0.6206], ["O", 0.2112, 0.4952, 0.8247], ["O", 0.7968, 0.3616, 0.8166], ["Ga", 0.5848, 0.4606, 0.8345], ["O", 0.5244, 0.4186, 0.9081], ["Si", 0.4656, 0.6627, 0.6877], ["N", 0.7274, 0.4687, 0.858], ["Ga", 0.1867, 0.671, 0.6318], ["O", 0.3496, 0.2214, 0.9628], ["Ga", 0.0128, 0.4641, 0.9035], ["O", 0.5104, 0.8029, 0.6707], ["O", 0.526, 0.0378, 0.9629], ["Ga", 0.0546, 0.1023, 0.832], ["N", 0.8131, 0.4941, 0.672], ["O", 0.6271, 0.8016, 0.9615], ["Ga", 0.0136, 0.4669, 0.7447], ["Ga", 0.4974, 0.8223, 0.6341], ["O", 0.4638, 0.1542, 0.9208], ["N", 0.3896, 0.8773, 0.9184], ["Ga", 0.7917, 0.4909, 0.7898], ["O", 0.5903, 0.6677, 0.7062], ["Ga", 0.4906, 0.9371, 0.8292], ["O", 0.1063, 0.1093, 0.7487], ["Si", 0.6596, 0.0648, 0.8784], ["N", 0.2102, 0.2441, 0.9097], ["N", 0.6378, 0.0483, 0.8044], ["Si", 0.3459, 0.119, 0.8317], ["Si", 0.6661, 0.1368, 0.6991], ["Ga", 0.8067, 0.5906, 0.8865], ["O", 0.1014, 0.4368, 0.6778], ["Si", 0.0429, 0.1766, 0.8991], ["Ga", 0.8345, 0.9116, 0.8843], ["N", 0.4137, 0.1149, 0.7542], ["O", 0.8528, 0.1716, 0.9598], ["Si", 0.5071, 0.0374, 0.9298], ["N", 0.6417, 0.5268, 0.7981], ["Si", 0.0413, 0.2057, 0.7585], ["Ga", 0.566, 0.6003, 0.8943], ["O", 0.6895, 0.3253, 0.6194], ["O", 0.6579, 0.8382, 0.6169], ["Ga", 0.3675, 0.3173, 0.8857]]}, "structure_after_r2scan": {"lattice_angstrom": [[9.567, 5.524, 0.0], [-9.567, 5.524, 0.0], [0.0, 0.0, 48.284]], "sites_fractional": [["Ga", 0.9979, 0.502, 0.5814], ["Ga", 0.1685, 0.8314, 0.579], ["Ga", 0.0026, 0.9986, 0.585], ["Ga", 0.1684, 0.3327, 0.5782], ["Ga", 0.333, 0.6658, 0.5807], ["Ga", 0.3355, 0.165, 0.5786], ["Ga", 0.4984, 0.4979, 0.5833], ["Ga", 0.6632, 0.8323, 0.579], ["Ga", 0.4951, 0.9976, 0.5814], ["Ga", 0.6635, 0.3307, 0.5801], ["Ga", 0.8338, 0.6716, 0.5822], ["Ga", 0.8253, 0.1604, 0.5835], ["N", 0.1637, 0.6616, 0.5666], ["N", 0.3336, 0.9971, 0.5657], ["N", 0.1649, 0.1649, 0.5686], ["N", 0.3333, 0.4973, 0.5677], ["N", 0.4987, 0.835, 0.5669], ["N", 0.5008, 0.3349, 0.5674], ["N", 0.6638, 0.6641, 0.5681], ["N", 0.8366, 0.0014, 0.5691], ["N", 0.6635, 0.164, 0.5677], ["N", 0.8306, 0.5001, 0.5685], ["N", 0.0013, 0.8352, 0.5677], ["N", 0.9969, 0.3303, 0.5705], ["Ga", 0.1665, 0.6662, 0.527], ["Ga", 0.3339, 0.9991, 0.5264], ["Ga", 0.1655, 0.1649, 0.5274], ["Ga", 0.3347, 0.5005, 0.5272], ["Ga", 0.4998, 0.8342, 0.5271], ["Ga", 0.5008, 0.3345, 0.5273], ["Ga", 0.6663, 0.6657, 0.5278], ["Ga", 0.8348, 0.0007, 0.5283], ["Ga", 0.6658, 0.1657, 0.5275], ["Ga", 0.833, 0.5008, 0.5278], ["Ga", 0.9999, 0.8339, 0.5277], ["Ga", 0.9986, 0.3329, 0.5279], ["N", 0.0, 0.5, 0.514], ["N", 0.1667, 0.8333, 0.514], ["N", 0.0, 0.0, 0.514], ["N", 0.1667, 0.3333, 0.514], ["N", 0.3333, 0.6667, 0.514], ["N", 0.3333, 0.1667, 0.514], ["N", 0.5, 0.5, 0.514], ["N", 0.6667, 0.8333, 0.514], ["N", 0.5, 0.0, 0.514], ["N", 0.6667, 0.3333, 0.514], ["N", 0.8333, 0.6667, 0.514], ["N", 0.8333, 0.1667, 0.514], ["Ga", 0.0, 0.5, 0.4735], ["Ga", 0.1667, 0.8333, 0.4735], ["Ga", 0.0, 0.0, 0.4735], ["Ga", 0.1667, 0.3333, 0.4735], ["Ga", 0.3333, 0.6667, 0.4735], ["Ga", 0.3333, 0.1667, 0.4735], ["Ga", 0.5, 0.5, 0.4735], ["Ga", 0.6667, 0.8333, 0.4735], ["Ga", 0.5, 0.0, 0.4735], ["Ga", 0.6667, 0.3333, 0.4735], ["Ga", 0.8333, 0.6667, 0.4735], ["Ga", 0.8333, 0.1667, 0.4735], ["N", 0.1667, 0.6667, 0.4603], ["N", 0.3333, 1.0, 0.4603], ["N", 0.1667, 0.1667, 0.4603], ["N", 0.3333, 0.5, 0.4603], ["N", 0.5, 0.8333, 0.4603], ["N", 0.5, 0.3333, 0.4603], ["N", 0.6667, 0.6667, 0.4603], ["N", 0.8333, 1.0, 0.4603], ["N", 0.6667, 0.1667, 0.4603], ["N", 0.8333, 0.5, 0.4603], ["N", 0.0, 0.8333, 0.4603], ["N", 1.0, 0.3333, 0.4603], ["Ga", 0.1667, 0.6667, 0.4197], ["Ga", 0.3333, 1.0, 0.4197], ["Ga", 0.1667, 0.1667, 0.4197], ["Ga", 0.3333, 0.5, 0.4197], ["Ga", 0.5, 0.8333, 0.4197], ["Ga", 0.5, 0.3333, 0.4197], ["Ga", 0.6667, 0.6667, 0.4197], ["Ga", 0.8333, 1.0, 0.4197], ["Ga", 0.6667, 0.1667, 0.4197], ["Ga", 0.8333, 0.5, 0.4197], ["Ga", 0.0, 0.8333, 0.4197], ["Ga", 1.0, 0.3333, 0.4197], ["N", 0.0, 0.5, 0.4065], ["N", 0.1667, 0.8333, 0.4065], ["N", 0.0, 0.0, 0.4065], ["N", 0.1667, 0.3333, 0.4065], ["N", 0.3333, 0.6667, 0.4065], ["N", 0.3333, 0.1667, 0.4065], ["N", 0.5, 0.5, 0.4065], ["N", 0.6667, 0.8333, 0.4065], ["N", 0.5, 0.0, 0.4065], ["N", 0.6667, 0.3333, 0.4065], ["N", 0.8333, 0.6667, 0.4065], ["N", 0.8333, 0.1667, 0.4065], ["Ga", 0.0, 0.5, 0.3659], ["Ga", 0.1667, 0.8333, 0.3659], ["Ga", 0.0, 0.0, 0.3659], ["Ga", 0.1667, 0.3333, 0.3659], ["Ga", 0.3333, 0.6667, 0.3659], ["Ga", 0.3333, 0.1667, 0.3659], ["Ga", 0.5, 0.5, 0.3659], ["Ga", 0.6667, 0.8333, 0.3659], ["Ga", 0.5, 0.0, 0.3659], ["Ga", 0.6667, 0.3333, 0.3659], ["Ga", 0.8333, 0.6667, 0.3659], ["Ga", 0.8333, 0.1667, 0.3659], ["N", 0.1667, 0.6667, 0.3527], ["N", 0.3333, 1.0, 0.3527], ["N", 0.1667, 0.1667, 0.3527], ["N", 0.3333, 0.5, 0.3527], ["N", 0.5, 0.8333, 0.3527], ["N", 0.5, 0.3333, 0.3527], ["N", 0.6667, 0.6667, 0.3527], ["N", 0.8333, 1.0, 0.3527], ["N", 0.6667, 0.1667, 0.3527], ["N", 0.8333, 0.5, 0.3527], ["N", 0.0, 0.8333, 0.3527], ["N", 1.0, 0.3333, 0.3527], ["H", 0.3333, 1.0, 0.3316], ["H", 0.1667, 0.1667, 0.3316], ["H", 0.3333, 0.5, 0.3316], ["H", 0.5, 0.8333, 0.3316], ["H", 0.6667, 0.6667, 0.3316], ["H", 0.6667, 0.1667, 0.3316], ["H", 0.8333, 0.5, 0.3316], ["H", 0.0, 0.8333, 0.3316], ["H", 1.0, 0.3333, 0.3316], ["Ga", 0.9993, 0.5028, 0.9995], ["Ga", 0.1701, 0.8305, 0.0007], ["Ga", 0.003, 0.0011, 0.0005], ["Ga", 0.1685, 0.3361, 0.0069], ["Ga", 0.3348, 0.6683, 0.0017], ["Ga", 0.3366, 0.1708, 0.0001], ["Ga", 0.5031, 0.5008, 0.9994], ["Ga", 0.6636, 0.8321, 0.9985], ["Ga", 0.5019, 0.0047, 0.9994], ["Ga", 0.6689, 0.3378, 0.9984], ["Ga", 0.8357, 0.668, 0.0003], ["Ga", 0.831, 0.1654, 0.9972], ["N", 0.1673, 0.6611, 0.0144], ["N", 0.3347, 0.0039, 0.0133], ["N", 0.1682, 0.1687, 0.0139], ["N", 0.3365, 0.5016, 0.0142], ["N", 0.5007, 0.8371, 0.0135], ["N", 0.502, 0.3358, 0.0134], ["N", 0.6695, 0.6683, 0.0128], ["N", 0.833, 0.9996, 0.0115], ["N", 0.6712, 0.172, 0.0125], ["N", 0.8349, 0.5029, 0.0139], ["N", 0.001, 0.8339, 0.0136], ["N", 0.9984, 0.3328, 0.0122], ["Ga", 0.1664, 0.6656, 0.0541], ["Ga", 0.3341, 0.0006, 0.0535], ["Ga", 0.1671, 0.1653, 0.0546], ["Ga", 0.3356, 0.5019, 0.0547], ["Ga", 0.5007, 0.8349, 0.0536], ["Ga", 0.501, 0.334, 0.0534], ["Ga", 0.6677, 0.6673, 0.0533], ["Ga", 0.8325, 0.9998, 0.0527], ["Ga", 0.6673, 0.1679, 0.0529], ["Ga", 0.8329, 0.5003, 0.0537], ["Ga", 0.9997, 0.8326, 0.0537], ["Ga", 0.9973, 0.3332, 0.0537], ["N", 0.0, 0.5, 0.067], ["N", 0.1667, 0.8333, 0.067], ["N", 0.0, 0.0, 0.067], ["N", 0.1667, 0.3333, 0.067], ["N", 0.3333, 0.6667, 0.067], ["N", 0.3333, 0.1667, 0.067], ["N", 0.5, 0.5, 0.067], ["N", 0.6667, 0.8333, 0.067], ["N", 0.5, 0.0, 0.067], ["N", 0.6667, 0.3333, 0.067], ["N", 0.8333, 0.6667, 0.067], ["N", 0.8333, 0.1667, 0.067], ["Ga", 0.0, 0.5, 0.1076], ["Ga", 0.1667, 0.8333, 0.1076], ["Ga", 0.0, 0.0, 0.1076], ["Ga", 0.1667, 0.3333, 0.1076], ["Ga", 0.3333, 0.6667, 0.1076], ["Ga", 0.3333, 0.1667, 0.1076], ["Ga", 0.5, 0.5, 0.1076], ["Ga", 0.6667, 0.8333, 0.1076], ["Ga", 0.5, 0.0, 0.1076], ["Ga", 0.6667, 0.3333, 0.1076], ["Ga", 0.8333, 0.6667, 0.1076], ["Ga", 0.8333, 0.1667, 0.1076], ["N", 0.1667, 0.6667, 0.1208], ["N", 0.3333, 1.0, 0.1208], ["N", 0.1667, 0.1667, 0.1208], ["N", 0.3333, 0.5, 0.1208], ["N", 0.5, 0.8333, 0.1208], ["N", 0.5, 0.3333, 0.1208], ["N", 0.6667, 0.6667, 0.1208], ["N", 0.8333, 1.0, 0.1208], ["N", 0.6667, 0.1667, 0.1208], ["N", 0.8333, 0.5, 0.1208], ["N", 0.0, 0.8333, 0.1208], ["N", 1.0, 0.3333, 0.1208], ["Ga", 0.1667, 0.6667, 0.1614], ["Ga", 0.3333, 1.0, 0.1614], ["Ga", 0.1667, 0.1667, 0.1614], ["Ga", 0.3333, 0.5, 0.1614], ["Ga", 0.5, 0.8333, 0.1614], ["Ga", 0.5, 0.3333, 0.1614], ["Ga", 0.6667, 0.6667, 0.1614], ["Ga", 0.8333, 1.0, 0.1614], ["Ga", 0.6667, 0.1667, 0.1614], ["Ga", 0.8333, 0.5, 0.1614], ["Ga", 0.0, 0.8333, 0.1614], ["Ga", 1.0, 0.3333, 0.1614], ["N", 0.0, 0.5, 0.1746], ["N", 0.1667, 0.8333, 0.1746], ["N", 0.0, 0.0, 0.1746], ["N", 0.1667, 0.3333, 0.1746], ["N", 0.3333, 0.6667, 0.1746], ["N", 0.3333, 0.1667, 0.1746], ["N", 0.5, 0.5, 0.1746], ["N", 0.6667, 0.8333, 0.1746], ["N", 0.5, 0.0, 0.1746], ["N", 0.6667, 0.3333, 0.1746], ["N", 0.8333, 0.6667, 0.1746], ["N", 0.8333, 0.1667, 0.1746], ["Ga", 0.0, 0.5, 0.2152], ["Ga", 0.1667, 0.8333, 0.2152], ["Ga", 0.0, 0.0, 0.2152], ["Ga", 0.1667, 0.3333, 0.2152], ["Ga", 0.3333, 0.6667, 0.2152], ["Ga", 0.3333, 0.1667, 0.2152], ["Ga", 0.5, 0.5, 0.2152], ["Ga", 0.6667, 0.8333, 0.2152], ["Ga", 0.5, 0.0, 0.2152], ["Ga", 0.6667, 0.3333, 0.2152], ["Ga", 0.8333, 0.6667, 0.2152], ["Ga", 0.8333, 0.1667, 0.2152], ["N", 0.1667, 0.6667, 0.2284], ["N", 0.3333, 1.0, 0.2284], ["N", 0.1667, 0.1667, 0.2284], ["N", 0.3333, 0.5, 0.2284], ["N", 0.5, 0.8333, 0.2284], ["N", 0.5, 0.3333, 0.2284], ["N", 0.6667, 0.6667, 0.2284], ["N", 0.8333, 1.0, 0.2284], ["N", 0.6667, 0.1667, 0.2284], ["N", 0.8333, 0.5, 0.2284], ["N", 0.0, 0.8333, 0.2284], ["N", 1.0, 0.3333, 0.2284], ["H", 0.3333, 1.0, 0.2495], ["H", 0.1667, 0.1667, 0.2495], ["H", 0.3333, 0.5, 0.2495], ["H", 0.5, 0.8333, 0.2495], ["H", 0.6667, 0.6667, 0.2495], ["H", 0.6667, 0.1667, 0.2495], ["H", 0.8333, 0.5, 0.2495], ["H", 0.0, 0.8333, 0.2495], ["H", 1.0, 0.3333, 0.2495], ["O", 0.1194, 0.9517, 0.918], ["O", 0.3177, 0.1402, 0.8657], ["Ga", 0.3672, 0.5911, 0.8447], ["O", 0.2389, 0.2883, 0.6385], ["N", 0.0317, 0.3167, 0.7349], ["O", 0.4348, 0.8119, 0.7557], ["Ga", 0.1981, 0.8758, 0.6869], ["O", 0.1112, 0.865, 0.7757], ["N", 0.4483, 0.4871, 0.8601], ["Ga", 0.5144, 0.3117, 0.9399], ["O", 0.8604, 0.1107, 0.7692], ["O", 0.0053, 0.7626, 0.6751], ["Ga", 0.6213, 0.3503, 0.6826], ["O", 0.2018, 0.7035, 0.6707], ["O", 0.3431, 0.6566, 0.9629], ["O", 0.6572, 0.2992, 0.7701], ["O", 0.2201, 0.8773, 0.7235], ["Si", 0.7939, 0.3651, 0.8504], ["O", 0.448, 0.7473, 0.8204], ["O", 0.494, 0.4819, 0.6204], ["O", 0.9972, 0.5319, 0.6199], ["Ga", 0.6091, 0.1952, 0.802], ["N", 0.1599, 0.7977, 0.9638], ["N", 0.3094, 0.6202, 0.7116], ["Si", 0.5392, 0.2603, 0.7448], ["Ga", 0.1974, 0.0187, 0.7548], ["O", 0.8187, 0.6533, 0.7149], ["Ga", 0.1105, 0.585, 0.8404], ["O", 0.6349, 0.1814, 0.6659], ["Si", 0.1562, 0.5738, 0.6927], ["O", 0.8842, 0.0831, 0.8219], ["O", 0.4711, 0.6518, 0.9168], ["N", 0.7955, 0.1155, 0.6968], ["Si", 0.8358, 0.5078, 0.9496], ["O", 0.2711, 0.668, 0.8623], ["Ga", 0.8028, 0.8412, 0.6349], ["Ga", 0.2932, 0.8112, 0.8856], ["N", 0.6255, 0.2593, 0.7151], ["Ga", 0.5286, 0.7656, 0.7853], ["Si", 0.4878, 0.6598, 0.9499], ["O", 0.4716, 0.3376, 0.6663], ["O", 0.1147, 0.2825, 0.7865], ["Ga", 0.1458, 0.9809, 0.8804], ["N", 0.9972, 0.9794, 0.6249], ["O", 0.4883, 0.244, 0.8233], ["O", 0.7102, 0.8614, 0.792], ["O", 0.4871, 0.967, 0.8664], ["N", 0.6765, 0.3862, 0.9607], ["Ga", 0.2488, 0.7333, 0.9412], ["Ga", 0.404, 0.9549, 0.7369], ["Si", 0.8479, 0.9915, 0.6922], ["Si", 0.3981, 0.4047, 0.6476], ["N", 0.1762, 0.5896, 0.7648], ["O", 0.6743, 0.6683, 0.7537], ["N", 0.4917, 0.0082, 0.6237], ["O", 0.0289, 0.6346, 0.8153], ["O", 0.7763, 0.8631, 0.6701], ["Ga", 0.8234, 0.5114, 0.6347], ["Ga", 0.9968, 0.2571, 0.697], ["O", 0.1499, 0.6163, 0.912], ["O", 0.5139, 0.9826, 0.7075], ["N", 0.8439, 0.6859, 0.6219], ["Si", 0.8238, 0.1378, 0.9271], ["N", 0.021, 0.1067, 0.685], ["O", 0.8593, 0.5097, 0.9151], ["Si", 0.3306, 0.6455, 0.7465], ["Ga", 0.198, 0.1196, 0.9386], ["O", 0.9149, 0.5441, 0.7644], ["N", 0.0149, 0.0481, 0.8706], ["O", 0.8602, 0.6675, 0.9592], ["N", 0.1924, 0.8403, 0.6184], ["Si", 0.7723, 0.0274, 0.7965], ["O", 0.9588, 0.4847, 0.9621], ["O", 0.3497, 0.1405, 0.6147], ["O", 0.1488, 0.8272, 0.87], ["N", 0.2451, 0.0133, 0.661], ["O", 0.3409, 0.9747, 0.8228], ["O", 0.0229, 0.5796, 0.7103], ["Si", 0.6522, 0.1636, 0.6328], ["Si", 0.5491, 0.5264, 0.7674], ["Ga", 0.1301, 0.1146, 0.6551], ["Si", 0.9055, 0.6178, 0.6929], ["N", 0.9562, 0.2681, 0.9063], ["O", 0.3887, 0.5199, 0.6675], ["Ga", 0.2174, 0.4679, 0.788], ["O", 0.9578, 0.4557, 0.8633], ["Si", 0.7241, 0.7249, 0.7225], ["O", 0.4851, 0.5209, 0.9623], ["Si", 0.3258, 0.0055, 0.6315], ["N", 0.7548, 0.7168, 0.8921], ["O", 0.7109, 0.957, 0.8693], ["O", 0.8107, 0.8925, 0.7208], ["N", 0.3346, 0.6671, 0.6186], ["N", 0.4119, 0.571, 0.7699], ["Ga", 0.0331, 0.8353, 0.9483], ["O", 0.7232, 0.2072, 0.8621], ["O", 0.8937, 0.0335, 0.917], ["O", 0.5075, 0.3922, 0.7469], ["N", 0.6617, 0.0824, 0.9136], ["O", 0.0466, 0.0017, 0.9636], ["Ga", 0.0318, 0.8299, 0.6355], ["O", 0.2008, 0.1144, 0.8182], ["Ga", 0.0887, 0.6971, 0.7803], ["O", 0.7795, 0.1473, 0.6208], ["O", 0.1996, 0.4848, 0.8256], ["O", 0.7842, 0.3535, 0.8162], ["Ga", 0.5725, 0.4502, 0.8347], ["O", 0.5133, 0.4105, 0.9082], ["Si", 0.4499, 0.6514, 0.688], ["N", 0.7153, 0.4583, 0.8581], ["Ga", 0.18, 0.6657, 0.6322], ["O", 0.3441, 0.2181, 0.9627], ["Ga", 0.0026, 0.4541, 0.9035], ["O", 0.4972, 0.7927, 0.6712], ["O", 0.5199, 0.0343, 0.9629], ["Ga", 0.0422, 0.097, 0.8314], ["N", 0.8006, 0.487, 0.6721], ["O", 0.624, 0.799, 0.9616], ["Ga", 0.0007, 0.4596, 0.7452], ["Ga", 0.4907, 0.8162, 0.6347], ["O", 0.4532, 0.1464, 0.9211], ["N", 0.3809, 0.8705, 0.9187], ["Ga", 0.7711, 0.4783, 0.7889], ["O", 0.5744, 0.6556, 0.7064], ["Ga", 0.4775, 0.9267, 0.8287], ["O", 0.0925, 0.102, 0.7494], ["Si", 0.6485, 0.0551, 0.8782], ["N", 0.1997, 0.2364, 0.9094], ["N", 0.6232, 0.0382, 0.8041], ["Si", 0.3339, 0.1103, 0.8318], ["Si", 0.6502, 0.1276, 0.6992], ["Ga", 0.8002, 0.5823, 0.8859], ["O", 0.0834, 0.4263, 0.6778], ["Si", 0.0317, 0.1669, 0.8989], ["Ga", 0.8247, 0.9027, 0.884], ["N", 0.3981, 0.1047, 0.7545], ["O", 0.8437, 0.1627, 0.9596], ["Si", 0.4981, 0.0304, 0.9298], ["N", 0.6236, 0.5151, 0.7982], ["Si", 0.0254, 0.197, 0.7589], ["Ga", 0.5592, 0.5923, 0.8942], ["O", 0.6828, 0.3205, 0.6195], ["O", 0.6513, 0.8335, 0.6171], ["Ga", 0.3571, 0.311, 0.8854]]}, "definitions": "The barrier for holes is the channel's valence edge less the insulator's, and that for electrons is the insulator's conduction edge less the channel's. By our own rule, the glass's valence edge passes over one filled level for every 20 anions, which in oxides usually puts it 0.2 to 0.7 eV under the highest, and with nitrogen can put it further. Its conduction edge passes over up to as many empty levels that are spread over fewer than ten atoms.", "run_times": ["r²SCAN and HSE06 on the channel's crystal (4 atoms): 11 s on 16 vCPUs (Intel Xeon).", "melt, quench and vibrations of the glass with PET-MAD, 6 runs (124 atoms): 1,960 to 2,865 s each on 4 vCPUs (AMD EPYC).", "r²SCAN relaxation of the glass in the DFT code, 6 runs (124 atoms): 191 to 854 s each on 16 vCPUs (AMD EPYC, Intel Xeon).", "levels of the glass in the DFT code, once with HSE06 and twice with dielectric-dependent PBE0, 6 runs (124 atoms): 602 to 802 s each on 16 vCPUs (Intel Xeon).", "melt and quench of the insulator on the channel with PET-MAD, 10 runs (312 atoms): 718 to 1,757 s each on 16 vCPUs (AMD EPYC, Intel Xeon).", "r²SCAN relaxation of the stack in the DFT code, 10 runs (402 atoms): 691 to 1,181 s each on 16 vCPUs (AMD EPYC, Intel Xeon)."]}